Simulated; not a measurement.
{"formula": "Ti4GaC2", "space_group": "Cmcm", "property": "plasma frequency and Fermi velocity", "method": {"name": "r²SCAN", "program": "The DFT code and BoltzTraP2 26.3.1", "known_error": "In our tests on 28 metals, its plasma frequencies missed the measured ones by 13% in the median and were mostly too high, most of all in the magnets Fe and FeSn, at 1.7 and 2.6 times the measured."}, "notes": ["BoltzTraP2 interpolated the bands from 220 irreducible k-points. The sums over the Fermi surface are at 300 K, without spin–orbit coupling. The plasma frequency is Drude's, unscreened. All electrons are taken to have one mean free path λ, which isn't calculated. Correlations that make electrons heavier are left out."], "values": {"plasma_frequency_eV": 3.4, "rms_fermi_velocity_1e5_m_per_s": 3.35, "resistivity_times_mean_free_path_1e-16_ohm_m2": 15.1, "lowest_plasma_frequency_eV": 2.66, "highest_plasma_frequency_eV": 4.47, "resistivity_times_mean_free_path_along_best_axis_1e-16_ohm_m2": 9.09, "resistivity_times_mean_free_path_along_worst_axis_1e-16_ohm_m2": 22.7}, "structure": {"cell": {"a": 3.151, "b": 10.484, "c": 11.01}, "sites": [["Ti", "4a", 0, 0, 0], ["Ti", "4c", 0, 0.4163, 0.25], ["Ti", "8f", 0, 0.259, 0.6043], ["Ga", "4c", 0, 0.1106, 0.25], ["C", "8f", 0, 0.3652, 0.0593]], "relaxed_in": "r²SCAN", "starting_structure": "a calculated one from the Alexandria database"}, "ground_state": {"method": "r²SCAN", "program": "dft", "energy_above_hull_meV_per_atom": 36, "magnetic_order": "none"}, "notes_on_the_results": {"notes": ["The plasma frequency is 4.47 eV along a, 2.73 along c and 2.66 along b, with a root mean square of 3.40.", "The resistivity times λ is 9.09 × 10⁻¹⁶ Ω m² along a, 22.6 along b and 22.7 along c, with a harmonic mean of 15.1."]}, "run_times": {"this_property": ["r²SCAN single point with band energies, 3 runs (14 atoms, 324 k-points): from 9 s (bands at 96 k-points) to 12 s (bands at 220 k-points) on 16 vCPUs (AMD EPYC), summing to 31 s.", "BoltzTraP2, band interpolation and Boltzmann transport, 2 runs (14 atoms, 8 bands): 4 s (96 irreducible k-points) and 4 s (220 irreducible k-points) on 4 vCPUs (AMD EPYC).", "Together these used 8.8 vCPU-minutes."]}}